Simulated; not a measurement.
{"series": "Gases through monolayer 1H-MoS₂ with O in place of one S of the upper face", "what_changes": "the gas", "about": "These values are gathered from the members' own records, and the series may have further members that aren't given here. A pair of members is compared in the methods that have both. The methods disagree on it if two put it in opposite orders, each by more than any stated margin, and it's otherwise too close to tell if one is within that margin. Signs are counted likewise. A percentage is null where the mean size is within the margin. Agreement between methods doesn't show that they're right.", "quantities": [{"quantity": "the highest saddle on the lowest way through that was found, over the free gas and the empty sheet (negative where it's no barrier to a molecule that comes from the gas), in eV", "methods_and_checks": ["Plane-wave PAW DFT in VASP 6.6.1, on a neutral, free-standing sheet. r²SCAN+rVV10 (in TaS₂ and NbS₂, rev-vdW-DF2) relaxed the minima and paths, which the learned potential PET-MAD-S 1.6 proposed, and the other functionals are single points at its structures. Energies are static, with no zero-point terms. This kind missed four of its five marks against measurements, in r²SCAN+rVV10, one of them only for want of two rates. The barriers out of bilayer silica's cage for Ar, Kr and Xe are 1% under, 11% over and 22% over those that we infer from release temperatures on Ru (Zhong et al., Adv. Funct. Mater. 29, 1806583), so their rise from Ar to Xe is 57% too steep. Ten wells on graphene are 19% deeper in all than values scaled from graphite's, and neon's twice as deep. Three wells' heights are within 4%. Of twelve measured limits on rates through perfect sheets, ten are met, and for two we have no rate. We found no measured barrier for a known vacancy, boundary or hole, so those are unchecked. The search can miss a lower path or minimum. Eight random cases were searched again, harder and from another seed: seven gave the same within 2 meV, and one a top 16% higher. In cells 1.8 times as large, three cases on graphene and h-BN had tops and wells within 7%. The other functionals are at the main one's lattice constant, so part of their spread is strain. In graphene and h-BN, RPBE gains about 0.8 eV for each Å by which the sheet's bonds lengthen in all, which can be most of a low barrier, and rev-vdW-DF2 a third of that. On the chalcogenides that turns the relaxations' noise into up to 0.01 eV, or all of helium's well. "], "members": [{"member": "H₂", "note": "There is no barrier to give, as the learned potential found no way on which the gas came through whole and left the sheet's atoms in their places. DFT didn't test that."}, {"member": "He", "r²SCAN+rVV10": 5.46, "HSE06+D3(BJ)": 5.41, "rev-vdW-DF2": 5.52, "RPBE+D3(0)": 5.68}, {"member": "Ne", "note": "In r²SCAN+rVV10 the cell's moment at the top isn't that of the empty sheet and the free gas, so the top and any rate assume that the spin changes freely on the way.", "r²SCAN+rVV10": 8.43, "HSE06+D3(BJ)": 8.3, "rev-vdW-DF2": 8.43, "RPBE+D3(0)": 8.72}, {"member": "Ar", "note": "There is no barrier to give, as the learned potential found no way on which the gas came through whole and left the sheet's atoms in their places. DFT didn't test that."}], "agreement": {"margin": 0.05, "all methods": {"on_each_member's_sign": {"agree": 2, "disagree": 0}, "on_each_pair's_order": {"agree": 1, "disagree": 0}}, "HSE06+D3(BJ) against r²SCAN+rVV10": {"on_each_member's_sign": {"agree": 2, "disagree": 0}, "on_each_pair's_order": {"agree": 1, "disagree": 0}, "mean_difference": -0.09, "mean_absolute_difference_as_percent_of_the_mean_size": 1.3, "mean_absolute_difference_in_changes_between_members_as_percent_of_their_mean_size": 2.7}, "rev-vdW-DF2 against r²SCAN+rVV10": {"on_each_member's_sign": {"agree": 2, "disagree": 0}, "on_each_pair's_order": {"agree": 1, "disagree": 0}, "mean_difference": 0.03, "mean_absolute_difference_as_percent_of_the_mean_size": 0.4, "mean_absolute_difference_in_changes_between_members_as_percent_of_their_mean_size": 2.0}, "RPBE+D3(0) against r²SCAN+rVV10": {"on_each_member's_sign": {"agree": 2, "disagree": 0}, "on_each_pair's_order": {"agree": 1, "disagree": 0}, "mean_difference": 0.255, "mean_absolute_difference_as_percent_of_the_mean_size": 3.7, "mean_absolute_difference_in_changes_between_members_as_percent_of_their_mean_size": 2.4}}}, {"quantity": "the lowest unbonded minimum that was found at the opening before any hump of the way through, from above, over the free gas and the empty sheet (negative where it binds), in eV", "methods_and_checks": ["Plane-wave PAW DFT in VASP 6.6.1, on a neutral, free-standing sheet. r²SCAN+rVV10 (in TaS₂ and NbS₂, rev-vdW-DF2) relaxed the minima and paths, which the learned potential PET-MAD-S 1.6 proposed, and the other functionals are single points at its structures. Energies are static, with no zero-point terms. This kind missed four of its five marks against measurements, in r²SCAN+rVV10, one of them only for want of two rates. The barriers out of bilayer silica's cage for Ar, Kr and Xe are 1% under, 11% over and 22% over those that we infer from release temperatures on Ru (Zhong et al., Adv. Funct. Mater. 29, 1806583), so their rise from Ar to Xe is 57% too steep. Ten wells on graphene are 19% deeper in all than values scaled from graphite's, and neon's twice as deep. Three wells' heights are within 4%. Of twelve measured limits on rates through perfect sheets, ten are met, and for two we have no rate. We found no measured barrier for a known vacancy, boundary or hole, so those are unchecked. The search can miss a lower path or minimum. Eight random cases were searched again, harder and from another seed: seven gave the same within 2 meV, and one a top 16% higher. In cells 1.8 times as large, three cases on graphene and h-BN had tops and wells within 7%. The other functionals are at the main one's lattice constant, so part of their spread is strain. In graphene and h-BN, RPBE gains about 0.8 eV for each Å by which the sheet's bonds lengthen in all, which can be most of a low barrier, and rev-vdW-DF2 a third of that. On the chalcogenides that turns the relaxations' noise into up to 0.01 eV, or all of helium's well. "], "members": [{"member": "H₂", "r²SCAN+rVV10": -0.072, "HSE06+D3(BJ)": -0.107, "rev-vdW-DF2": -0.087, "RPBE+D3(0)": -0.096}, {"member": "He", "r²SCAN+rVV10": -0.019, "HSE06+D3(BJ)": -0.031, "rev-vdW-DF2": -0.029, "RPBE+D3(0)": -0.033}, {"member": "Ne", "r²SCAN+rVV10": -0.076, "HSE06+D3(BJ)": -0.053, "rev-vdW-DF2": -0.055, "RPBE+D3(0)": -0.049}, {"member": "Ar", "r²SCAN+rVV10": -0.144, "HSE06+D3(BJ)": -0.176, "rev-vdW-DF2": -0.141, "RPBE+D3(0)": -0.133}], "agreement": {"margin": 0.02, "all methods": {"on_each_member's_sign": {"agree": 3, "disagree": 0, "too_close_to_tell": 1}, "on_each_pair's_order": {"agree": 4, "disagree": 0, "too_close_to_tell": 2}}, "HSE06+D3(BJ) against r²SCAN+rVV10": {"on_each_member's_sign": {"agree": 3, "disagree": 0, "too_close_to_tell": 1}, "on_each_pair's_order": {"agree": 5, "disagree": 0, "too_close_to_tell": 1}, "mean_difference": -0.014, "mean_absolute_difference_as_percent_of_the_mean_size": 32.8, "mean_absolute_difference_in_changes_between_members_as_percent_of_their_mean_size": 51.2}, "rev-vdW-DF2 against r²SCAN+rVV10": {"on_each_member's_sign": {"agree": 3, "disagree": 0, "too_close_to_tell": 1}, "on_each_pair's_order": {"agree": 5, "disagree": 0, "too_close_to_tell": 1}, "mean_difference": -0.00025, "mean_absolute_difference_as_percent_of_the_mean_size": 15.8, "mean_absolute_difference_in_changes_between_members_as_percent_of_their_mean_size": 31.9}, "RPBE+D3(0) against r²SCAN+rVV10": {"on_each_member's_sign": {"agree": 3, "disagree": 0, "too_close_to_tell": 1}, "on_each_pair's_order": {"agree": 4, "disagree": 0, "too_close_to_tell": 2}, "mean_difference": 0.0, "mean_absolute_difference_as_percent_of_the_mean_size": 24.4, "mean_absolute_difference_in_changes_between_members_as_percent_of_their_mean_size": 47.0}}}]}